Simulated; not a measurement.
{"material": "P2₁/c Pd₇Se₂(001) on R-3m Bi(0001)", "family": "joints between two conductors", "design": {"substrate": "Bi", "film": "Pd7Se2", "fit": 1}, "method": "One abrupt interface between two stoichiometric slabs in vacuum, at 0 K, with the film strained to the substrate. Indices are on the axes of each space group's standard setting. Each crystal was relaxed beforehand in r²SCAN+rVV10 in VASP. The learned potential PET-MAD ranked its faces and endings, and with D3 chose the arrangement, and but for magnetic metals and some other magnets set the film's thinning and inner displacements and each slab's far face, which DFT holds as they are. r²SCAN+rVV10 in our DFT code (PAW, 480 eV, dipole correction) relaxed up to 6 Å on each side of the interface, and the same atoms of each slab alone, for up to three pairs of endings. The values are those of the pair with the highest work of separation less the cost of its two cuts, which is the potential's less what the bare slabs gain in DFT.", "check_against_measurements": {"summary": "The works were compared with published values for 30 pairs. The 6 pairs of solid elements, whose values rest on estimated surface energies, were 0.27 J/m² off (root mean square), but the 24 of a metal on a carbide, nitride or boride, mostly measured as liquid drops and then raised by 28% (the median by which the solid metals' calculated surface energies exceed their liquids' measured surface tensions), were 1.3 J/m² too high on average, and their differences hardly beat predicting none (1.15 against 1.26 J/m²). The work functions of 41 faces, nearly all of elements, were 0.31 eV off, and 0.11 eV too low on average. Works between other compounds, and the distance, are unchecked. About a fifth of the library was added after this comparison: most of its magnets, ordered alloys and semimetals, every crystal of over 24 atoms, and those with Pr, Nd or a noble gas.", "properties": {"work of separation": {"bar": "missed, with an error in a change of 1.18 J/m², against a bar of 0.45 and 1.44 for predicting no change", "least_change_taken_as_resolved": "1.45 J/m²"}, "contact potential": {"bar": "missed, with an error in a change of 0.41 eV, against a bar of 0.30 and 0.82 for predicting no change", "least_change_taken_as_resolved": "0.45 eV"}}}, "warnings": ["Nothing tests how far the two crystals would react in time, or whether this interface could be grown. Other faces, endings or oxygen contents can give very different values."], "caution": "Some of these results are doubtful; see the notes after them.", "substrate": {"formula": "Bi", "space_group": "R-3m", "lattice_lengths_A": [4.524, 4.524, 12.052], "face": "(0001)", "cells_in_the_ending": 1, "outer_planes_before_relaxing": "Bi, Bi at 1.6 Å", "bare_work_function_eV": 4.13}, "film": {"formula": "Pd7Se2", "space_group": "P2_1/c", "lattice_lengths_A": [5.568, 5.364, 9.458], "face": "(001)", "cells_in_the_ending": 1, "outer_planes_before_relaxing": "Pd, Pd at 0.7 Å, PdSe at 1.3 Å, Pd at 2.0 Å", "on_the_relaxed_bare_face": "each element's outermost atom lies at a depth of 0.0 Å for Se and 0.3 Å for Pd", "note": "The lattice lengths are the unstrained crystal's, and the bare levels the strained film's.", "bare_work_function_eV": 4.98}, "fit": "3 cells of Pd₇Se₂(001) on 5 of Bi(0001), with [1-10] along [10-10], in 88.6 Å² and 111 atoms; the film is strained by +2.1% and −3.2% in the plane and +1.0% along its normal", "values": {"work_of_separation_J_per_m2": 1.53, "shortest_distance_across_A": 2.7, "contact_potential_eV": 0.85}, "standard_errors": {}, "definitions": {"work_of_separation_J_per_m2": "The energy to part the interface into two relaxed slabs, with the film still strained.", "shortest_distance_across_A": "The shortest distance between an atom of the substrate and one of the film.", "contact_potential_eV": "The film's work function less the substrate's, on the bare faces that join."}, "search": ["the learned potential PET-MAD, with D3's dispersion, relaxed 32 placings of 2 pairs of endings, and has a work of separation of 1.56 J/m² for this one", "Bi ends, before relaxing and in one cell of its face, in Bi, Bi at 1.6 Å", "Pd₇Se₂ ends, before relaxing and in one cell of its face, in Pd, Pd at 0.7 Å, PdSe at 1.3 Å, Pd at 2.0 Å"], "other_endings": ["in the same DFT with Pd₇Se₂ ending in Pd, PdSe at 0.6 Å, Pd at 1.3 Å, Pd at 2.1 Å, which ranks 0.40 J/m² behind: contact potential +0.96 eV and work of separation 1.10 J/m², with a bare work function of 5.09 eV for Pd₇Se₂ and Pd–Bi nearest across (its joined cell's furthest atom, of Se, moved 1.19 Å; less sure, for a slab that may have changed form)"], "bonding": "shortest distance across 2.70 Å (Pd–Bi, the film's atom first); contacts within 1.17 times their covalent radii and 0.7 Å of both atoms' shortest: Pd–Bi 28.2 per nm² at 2.70–3.28 Å", "structure": {"cell_A": [[0.0, 7.835, 0.0], [-11.309, -3.918, 0.0], [0.0, 0.0, 38.4]], "symbols": "Bi Bi Bi Bi Bi Bi Bi Bi Bi Bi Bi Bi Bi Bi Bi Bi Bi Bi Bi Bi Bi Bi Bi Bi Bi Bi Bi Bi Bi Bi Pd Se Pd Pd Pd Pd Se Pd Pd Pd Se Pd Pd Pd Pd Se Pd Pd Pd Se Pd Pd Pd Pd Se Pd Pd Pd Se Pd Pd Pd Pd Se Pd Pd Pd Se Pd Pd Pd Pd Se Pd Pd Pd Se Pd Pd Pd Pd Se Pd Pd Pd Se Pd Pd Pd Pd Se Pd Pd Pd Se Pd Pd Pd Pd Se Pd Pd Pd Se Pd Pd Pd Pd Se Pd Pd", "substrate_atoms": 30, "positions_from_the_learned_potential_A": [[-9.05, 2.62, 6.74], [-6.79, 3.92, 8.34], [-6.79, 1.3, 10.89], [-9.05, 2.59, 12.5], [-3.76, 0.0, 15.33], [-6.55, 1.3, 15.84], [-4.53, 2.62, 6.74], [-2.27, 3.92, 8.34], [-2.26, 1.3, 10.89], [-4.49, 2.63, 12.52], [-10.42, -3.02, 15.31], [-2.2, 1.87, 17.42], [-6.79, -1.3, 6.74], [-4.53, 0.01, 8.34], [-4.53, 5.22, 10.89], [-6.79, -1.31, 12.5], [-2.1, 3.75, 14.79], [-4.37, 4.93, 16.47], [-0.01, 2.62, 6.74], [-9.05, 0.01, 8.34], [-9.05, -2.61, 10.89], [-0.0, 2.62, 12.45], [-7.35, 4.29, 15.13], [-8.3, -1.51, 17.55], [-2.27, 6.53, 6.74], [-0.01, 0.01, 8.34], [-0.0, 5.22, 10.89], [-2.27, 6.48, 12.54], [-9.48, 0.19, 15.02], [-0.67, 6.16, 16.35], [-0.97, 4.89, 30.98], [-1.69, 7.17, 31.66], [-10.93, 3.46, 30.48], [-7.19, 2.35, 30.24], [-9.67, 0.94, 29.75], [-1.08, 5.87, 28.5], [-9.03, 3.29, 28.95], [-11.23, -3.21, 27.99], [-7.02, 3.48, 27.48], [-10.07, 2.24, 26.92], [-1.06, 7.19, 26.28], [-9.04, -3.12, 26.03], [-7.89, 1.63, 25.47], [-10.27, 0.22, 24.66], [-11.07, 2.92, 24.12], [-8.67, 3.36, 23.83], [-9.73, -2.15, 23.34], [-8.59, 1.11, 22.66], [-11.25, 0.65, 22.02], [-1.1, 6.91, 21.52], [-9.99, 3.35, 21.51], [-10.85, -1.78, 20.53], [-9.43, 0.79, 19.89], [-0.23, 6.46, 19.07], [-8.76, 2.64, 18.41], [-10.87, -2.81, 17.99], [-10.8, -0.07, 17.44], [-8.51, -2.94, 30.98], [-9.23, -0.66, 31.66], [-7.16, -0.46, 30.48], [-3.42, 6.26, 30.24], [-5.9, 4.86, 29.75], [-8.62, -1.96, 28.5], [-5.26, -0.62, 28.95], [-7.46, 0.71, 27.99], [-3.25, -0.44, 27.48], [-6.3, -1.68, 26.92], [-8.6, -0.65, 26.28], [-5.27, 0.79, 26.03], [-4.12, 5.55, 25.47], [-6.5, 4.13, 24.66], [-7.31, -0.99, 24.12], [-4.9, -0.56, 23.83], [-5.98, 1.75, 23.39], [-4.78, 5.12, 22.69], [-7.42, 4.67, 22.15], [-8.62, -1.07, 21.36], [-6.24, -0.39, 21.39], [-7.16, 2.37, 20.62], [-5.66, 4.83, 19.94], [-8.53, 4.7, 19.67], [-5.12, -0.7, 19.15], [-7.0, 0.73, 18.47], [-6.39, 3.44, 17.69], [-4.74, 0.97, 30.98], [-5.46, 3.25, 31.66], [-3.39, 3.46, 30.48], [-10.96, -1.57, 30.24], [-2.13, 0.94, 29.75], [-4.85, 1.96, 28.5], [-1.49, 3.29, 28.95], [-3.69, 4.63, 27.99], [-10.79, -0.44, 27.48], [-2.53, 2.24, 26.92], [-4.83, 3.27, 26.28], [-1.5, 4.71, 26.03], [-0.35, 1.63, 25.47], [-2.73, 0.22, 24.66], [-3.54, 2.92, 24.12], [-1.13, 3.36, 23.83], [-2.17, 5.64, 23.37], [-1.06, 1.2, 22.68], [-3.75, 0.76, 22.03], [-4.97, 2.99, 21.49], [-2.53, 3.37, 21.39], [-3.3, 6.23, 20.65], [-1.85, 0.84, 19.93], [-4.46, 1.74, 19.36], [-0.82, 4.04, 19.58], [-3.21, 4.13, 18.79], [-2.89, -0.94, 17.89]], "relaxed_positions_A": [[-9.05, 2.62, 6.74], [-6.79, 3.92, 8.34], [-6.79, 1.3, 10.89], [-9.06, 2.6, 12.51], [-3.83, -0.11, 15.36], [-6.53, 1.35, 15.92], [-4.53, 2.62, 6.74], [-2.27, 3.92, 8.34], [-2.26, 1.3, 10.89], [-4.53, 2.61, 12.53], [-10.54, -2.99, 15.3], [-2.26, 1.77, 17.49], [-6.79, -1.3, 6.74], [-4.53, 0.01, 8.34], [-4.53, 5.22, 10.89], [-6.81, -1.31, 12.53], [-1.96, 3.67, 14.91], [-4.36, 4.81, 16.53], [-0.01, 2.62, 6.74], [-9.05, 0.01, 8.34], [-9.05, -2.61, 10.89], [-0.0, 2.62, 12.45], [-7.42, 4.49, 15.26], [-8.45, -1.43, 17.65], [-2.27, 6.53, 6.74], [-0.01, 0.01, 8.34], [-0.0, 5.22, 10.89], [-2.27, 6.5, 12.54], [-9.26, 0.13, 14.88], [-0.62, 6.09, 16.42], [-0.94, 4.93, 31.01], [-1.66, 7.21, 31.68], [-10.9, 3.5, 30.51], [-7.15, 2.38, 30.27], [-9.64, 0.98, 29.77], [-1.04, 5.91, 28.53], [-9.0, 3.33, 28.98], [-11.2, -3.17, 28.02], [-6.99, 3.52, 27.5], [-10.04, 2.27, 26.95], [-1.03, 7.23, 26.31], [-9.01, -3.08, 26.06], [-7.86, 1.67, 25.5], [-10.24, 0.25, 24.69], [-11.04, 2.96, 24.15], [-8.64, 3.4, 23.86], [-9.73, -2.12, 23.36], [-8.56, 1.12, 22.71], [-11.26, 0.55, 22.0], [-1.05, 6.9, 21.59], [-9.95, 3.3, 21.54], [-10.76, -1.89, 20.59], [-9.44, 0.86, 19.92], [-0.35, 6.38, 19.16], [-8.92, 2.55, 18.22], [-10.91, -3.0, 18.03], [-11.08, -0.51, 16.86], [-8.48, -2.91, 31.01], [-9.2, -0.62, 31.68], [-7.13, -0.42, 30.51], [-3.38, 6.3, 30.27], [-5.87, 4.9, 29.77], [-8.58, -1.92, 28.53], [-5.23, -0.59, 28.98], [-7.43, 0.75, 28.02], [-3.22, -0.4, 27.5], [-6.27, -1.64, 26.95], [-8.57, -0.61, 26.31], [-5.24, 0.83, 26.06], [-4.09, 5.59, 25.5], [-6.47, 4.17, 24.69], [-7.27, -0.96, 24.15], [-4.87, -0.52, 23.86], [-5.95, 1.78, 23.45], [-4.8, 5.19, 22.68], [-7.45, 4.73, 22.11], [-8.63, -1.0, 21.42], [-6.25, -0.37, 21.33], [-7.11, 2.36, 20.7], [-5.6, 4.8, 19.93], [-8.53, 4.49, 19.58], [-5.11, -0.72, 19.17], [-7.04, 0.75, 18.53], [-6.51, 3.48, 17.74], [-4.71, 1.01, 31.01], [-5.43, 3.29, 31.68], [-3.36, 3.5, 30.51], [-10.92, -1.53, 30.27], [-2.1, 0.98, 29.77], [-4.81, 1.99, 28.53], [-1.46, 3.33, 28.98], [-3.66, 4.66, 28.02], [-10.76, -0.4, 27.5], [-2.5, 2.27, 26.95], [-4.8, 3.31, 26.31], [-1.47, 4.75, 26.06], [-0.32, 1.67, 25.5], [-2.7, 0.25, 24.69], [-3.5, 2.96, 24.15], [-1.1, 3.4, 23.86], [-2.16, 5.64, 23.38], [-1.08, 1.23, 22.71], [-3.79, 0.75, 22.02], [-4.93, 3.01, 21.58], [-2.49, 3.34, 21.36], [-3.25, 6.23, 20.66], [-1.86, 0.85, 20.0], [-4.5, 1.78, 19.39], [-0.64, 3.89, 19.43], [-3.12, 4.12, 18.83], [-2.88, -0.98, 17.9]], "largest_force_eV_per_A": 0.056}, "notes_on_the_results": {"warnings": ["Bi has few states at its Fermi level, which its faces, strain or doping can therefore move, and it's calculated without spin–orbit coupling.", "The joined cell has rearranged, moving an atom of Bi in Bi by 1.8 Å and an atom of Pd in Pd₇Se₂ by 1.4 Å, and another search could end elsewhere.", "In the joined cell, through much of the slab of Bi, some distances between neighbours have changed by about 0.8 Å beyond any strain, so it may no longer have the structure that is named."]}, "run_times": ["structure search with the learned potential PET-MAD and D3 (111 atoms): 376 s on 16 vCPUs (AMD EPYC).", "r²SCAN+rVV10 relaxation of a slab in our DFT code, 5 runs (30 to 111 atoms): 55 to 405 s each on 16 vCPUs (AMD EPYC, Intel Xeon).", "r²SCAN+rVV10 single point of a slab in our DFT code, 2 runs (111 atoms): 377 to 497 s each on 60 vCPUs (Intel Xeon).", "r²SCAN+rVV10 single point of a slab in our DFT code, 3 runs (30 to 81 atoms): 89 to 748 s each on 16 vCPUs (Intel Xeon)."]}